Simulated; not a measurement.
{"formula": "CoNi6Zn", "space_group": "P4/mmm", "property": "magnetic moments under pressure", "method": {"name": "r²SCAN, from cells of slightly less and more volume with the shape and atoms relaxed, at 0 K", "program": "dft", "known_error": "In our tests of r²SCAN on three strongly magnetic metals, the net moment's fall with pressure was within 12% of the measured one in two of them, but three times too small in YFe₂, and in 29 crystals whose d ln m/d ln V was 1 or more, another meta-GGA found no magnetic order in half, and typically differed by a factor of two in the rest."}, "notes": ["The remaining notes are on the crystal's structure and ground state.", "r²SCAN puts the magnetic metals Cr, Fe and Co too low in energy beside many of their compounds, so one that has been made can seem unstable, most of all where that element is among its competing phases.", "r²SCAN can give a metal moments that are too large, or that the real one lacks, and can choose the wrong order."], "structure": {"cell": {"a": 3.505, "c": 7.032}, "sites": [["Co", "1a", 0, 0, 0], ["Ni", "1c", 0.5, 0.5, 0], ["Ni", "1d", 0.5, 0.5, 0.5], ["Ni", "4i", 0, 0.5, 0.244], ["Zn", "1b", 0, 0, 0.5]], "relaxed_in": "r²SCAN", "starting_structure": "a calculated one from the Alexandria database"}, "values": {"log_moment_slope_with_log_volume": 0.89, "hydrostatic_bulk_modulus_GPa": 203}, "ground_state": {"method": "r²SCAN", "program": "dft", "energy_above_hull_meV_per_atom": 5, "magnetic_order": "ferromagnetic"}, "notes_on_the_results": {"notes": ["With 2% less and more volume (steps of 0.02 in ln V), and the shape and atoms relaxed, in the same magnetic order, the pressure changes by +4.25 and −3.86 GPa, which is a bulk modulus of 203 GPa. Each 1% of volume changes a by 0.32% and c by 0.36%.", "The integral of the spin density's size, which is 0.89 μB per atom, changes by −1.79% when squeezed and by +1.77% when stretched, so d ln m/d ln V is 0.89. The net moment changes by −0.105 and +0.107 μB per formula unit."]}, "run_times": {"this_property": ["r²SCAN relaxation in a fixed cell, 7 runs (8 atoms, 980 k-points, spin-polarised): from 21 s (1 step) to 41 s (3 steps) on 16 vCPUs (Intel Xeon), summing to 3.8 min."]}}